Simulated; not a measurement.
{"film": "amorphous In–Ga–Zn oxide (In:Ga:Zn = 3:1:1)", "defect": "one added H", "series": "Added H atoms in amorphous In–Ga–Zn oxide (In:Ga:Zn = 3:1:1), from site to site", "method": "Plane-wave PAW DFT in our DFT code, at the one k-point (¼, ¼, ¼) and at the film's own fixed lattice. r²SCAN found the structures, with the middle of a smooth cutoff at 330 eV in the searches and then at 540 eV. HSE06, DD-PBE0 and HISS are single points at those structures, at 510 eV. DD-PBE0 has 1/ε∞ = 0.26 of exact exchange, by the film's calculated ε∞, and HISS is a double range-separated hybrid. An even number of electrons was relaxed without spin, and then tested for a lower magnetic state in r²SCAN, but in the hybrids only at saddles with a narrow gap. \"HSE06, relaxed\" is no single point, but has each structure converged again in HSE06. At each charge DFT relaxed starting structures about the site, and for a full shell that stayed there a learned potential proposed more. The lowest form at the site was taken, which needn't be the lowest in the cell. Where hops were searched, it then settled, step by step, into any lower minimum that it reaches with its electrons kept, either over less than 0.2 eV or, if that minimum is no hop away, by a way no higher than its lowest hop. Values are for the settled form unless they say otherwise. H was searched throughout one sphere, of radius 3.5 Å about an O, so its forms lie at different places. At +1 it's a hydroxyl. At −1 it was searched as H⁻ on metal, and separately as a hydroxyl beside two electrons that metals trap within 4.2 Å of the H, and a level takes the lower of those in each method unless it says otherwise. That second search mostly began by drawing two metals together as the O between them made way. It had no learned potential, hops or settling, so how fast its form arises is unknown, and charge 0 wasn't started from it. A hop moves an O or H by over 1.5 Å to another site, or changes what an H is bonded to. It keeps any trapped electrons at every minimum and saddle on its way, and in r²SCAN has a barrier back of at least 0.15 eV. Its barrier is r²SCAN's highest saddle over the start, with no zero-point energy or correction for images. Where it has several, those within 0.1 eV of that one were tested too, and some lower ones, as where its prefactor is large. Its rate adds the waiting time over any of them that lengthens the wait by a quarter or more in some method. An untested one may still be the slowest. A rate is along that one way, and counts no time in any minimum but the start. A hop's end may fall further. A single hop may be undone, so these aren't the activation energies of diffusion. Climbing-image nudged elastic bands (NEBs) ran towards the likeliest neighbouring minima. A saddle was sought at each hump, and any that converged was relaxed down both sides, until saddles, or NEBs with no hump, joined the two ends, or a few rounds had run. The lowest hops found are given, with each sort of end in turn. Rates are from harmonic transition-state theory with quantum modes and no thermal expansion, times Skodje and Truhlar's tunnelling factor for a parabolic barrier. A prefactor is one saddle's rate divided by exp(−barrier/kT), so it includes the zero-point energy, which the barrier leaves out. Every method's rate has r²SCAN's prefactor, in which any other mode within 15 cm⁻¹ of zero counts as 15. The modes are the whole cell's, at the lower cutoff. Structures and charges are r²SCAN's. In, Ga and Zn count as bonded to O within 2.65, 2.35 and 2.5 Å, and to H within 2.45, 2.2 and 2.25. A bond to O is broken or made if it passes that by 0.15 Å on both sides. Coordinates are in Å from the O, the vacant site, the H or the middle of two H.", "film's_making": "The film is modelled by 8 cubic, periodic and stoichiometric cells of 168 atoms, with no surface and no hydrogen of their own. A learned potential cooled each from a melt, at 10 K/ps from 1,900 to 700 K, at no pressure. r²SCAN relaxed the cells to zero pressure, though a cube keeps a shear stress of about 1 GPa, and aged them: it put a vacancy (neutral, and +2) or a proton at each O, or a hydride beside each metal atom, relaxed, undid that and relaxed again, and kept any form that was over 0.04 eV lower with no O–O or metal–metal bond. A wider search can still find lower ones. A sputtered or ALD film isn't made so, and its structure may differ.", "known_errors": "At 34 sites r²SCAN's search was repeated with twice the effort and another seed. Of their 50 lowest barriers, 37 stayed within 0.05 eV. The rest moved by a median of 24%, and three several-fold, mostly as the defect began in another form. At the full cutoff and with opposite finite differences, 12 hops' r²SCAN prefactors moved by 0.08 of a decade (root mean square; 20%), but the harmonic approximation itself wasn't tested. Converged again in cells eight times as large, in r²SCAN at the lower cutoff, 61 barriers moved by 0.10 eV (root mean square; 12% of their mean), and most where the defect rearranges the film widely. Nine more had saddles whose filled level lay over r²SCAN's conduction edge or within 0.3 eV of it, and at least four of those ionised. Even with their electrons kept at the defect, the nine fell by 25% on average (17% in HSE06 at those structures), and two by over 75%. At the same structures, 31 r²SCAN barriers differed in VASP by 0.05 eV (root mean square; 6%). Against the RPA at the same structures, 36 barriers of defects with H were on average 12% lower in r²SCAN, and 7 to 8% in HSE06 and DD-PBE0, while HISS's scattered by 12%. For 24 of bare vacancies, the root mean square difference was 5% in HSE06 and DD-PBE0, 10% in r²SCAN and 14% in HISS. ", "lab_check": "We found no measurement of single hops in a film, or of H⁻'s, so only H⁺'s long-range diffusion was tested. For H⁺ in crystalline In₂O₃, HSE06's diffusivity at 450 °C was 6 times the measured one, within our bar of 30 times, but its activation energy was 44% (0.21 eV) too high, which misses our bar of 25%. In amorphous InGaZnO₄, HSE06's diffusivity (a geometric mean of eight cells) was off from four measured ones by a factor of 12 (from the logarithms' root mean square), within the bar of 30, being about 12 times too low at 100 °C and 19 times too high at 400. Its activation energy was 54% (0.44 eV) over the slope through those four, which misses the bar of 25%, and the other methods' were 46 to 68% over. The search was widened after the first comparison, in which HSE06 had a factor of 14 and 61%. The four are from one study, by way of a later paper's figure, of films rich in H whose ratio we took to be 1:1:1, and don't lie on one line: deuterium's slope up to 200 °C is 0.89 eV, and H's from 300 °C is 1.29. In crystalline ZnO, where we set no bar as measured slopes disagree, HSE06's diffusivity at 300 °C was about 85 times two measured ones, which traps may lower. Models of films' anneals and transistors' drift that were built on like calculations have missed their tests against measurements.", "cell": {"atoms": "In42 Ga14 Zn14 O98", "side_Å": 12.97, "film's_density_g/cm³": 6.27}, "site": "cell 8, site 148, an O that was chosen at random, apart from its cell's others", "charges": [{"charge": "+1", "start": {"hydrogen_is": "a hydroxyl", "hydrogen": [{"nearest_O_Å": 0.982, "next_O_Å": 1.91, "between_those_O_Å": 2.69, "nearest_O's_metals": "Ga at 1.93 Å (5 O), Ga at 2.11 Å (6 O), In at 2.62 Å (6 O)", "Bader_charge_e": 0.61}]}, "search": "17 relaxations at neighbouring places, 21 NEBs and 23 saddles", "hops": [{"hop": "the proton moves to another O", "saddles_on_the_way": 2, "at_the_highest": "H turns on its O", "H_moves_Å": [3.46], "film's_change": {"furthest_move": "In by 0.52 Å", "move_over_0.5_Å": "1 In", "bonds_broken": "1 In–O"}, "saddle": {"its_unstable_mode_moves_most": "H", "hydrogen": [{"nearest_O_Å": 0.957, "next_O_Å": 2.47, "between_those_O_Å": 2.98, "nearest_O's_metals": "Ga at 1.85 Å (5 O), Ga at 1.97 Å (5 O)", "Bader_charge_e": 0.57}], "atoms_within_3.5_Å_of_the_moving_H_xyz": "H 0.00 0.00 0.00; O -0.50 0.61 -0.54; Ga -1.67 1.69 0.40; In 1.78 -1.64 0.46; O 2.44 0.32 -0.17; Ga -0.99 0.21 -2.40; O 0.06 -2.64 -0.38; O -1.37 0.95 2.19; O 1.59 -0.79 2.33; O -2.45 -0.75 -1.62; O 0.66 1.31 -2.81; O 1.03 3.08 -0.20; O -0.08 -1.44 -2.94; O -1.85 -1.87 2.19; In 0.44 0.64 3.34; In 2.59 0.18 -2.24; Zn -1.40 -3.05 0.84", "imaginary_wavenumber_cm⁻¹": 607}, "end": {"hydrogen_is": "a hydroxyl", "hydrogen": [{"nearest_O_Å": 0.966, "next_O_Å": 2.17, "between_those_O_Å": 2.84, "nearest_O's_metals": "Zn at 1.97 Å (4 O), Ga at 2.13 Å (6 O), In at 2.15 Å (6 O)", "Bader_charge_e": 0.59}]}, "end_over_the_start_eV": {"r²SCAN": 0.38, "HSE06": 0.39, "DD-PBE0": 0.39, "HISS": 0.4, "HSE06, relaxed": 0.39}, "barrier_eV": {"r²SCAN": 0.7, "HSE06": 0.68, "DD-PBE0": 0.67, "HISS": 0.59, "HSE06, relaxed": 0.68}, "barrier's_range_across_methods": {"eV": 0.11, "percent_of_their_mean": 16}, "zero-point_change_eV": -0.01, "other_saddles_that_slow_it": [{"over_r²SCAN's_highest_eV": {"r²SCAN": -0.04, "HSE06": 0.0, "DD-PBE0": 0.01, "HISS": 0.16}, "imaginary_wavenumber_cm⁻¹": 861, "zero-point_change_eV": -0.11, "prefactor_THz": {"100 °C": 230.0, "250 °C": 77.0, "400 °C": 44.0}}], "rates": {"100 °C": {"prefactor_THz": 42.0, "log10_of_the_rate_per_second": {"r²SCAN": 4.2, "HSE06": 4.4, "DD-PBE0": 4.4, "HISS": 4.2, "HSE06, relaxed": 4.4}, "range_in_decades": 0.3, "H's_rate_over_D's": 1.7}, "250 °C": {"prefactor_THz": 42.0, "log10_of_the_rate_per_second": {"r²SCAN": 6.8, "HSE06": 6.9, "DD-PBE0": 6.9, "HISS": 6.6, "HSE06, relaxed": 6.9}, "range_in_decades": 0.3, "H's_rate_over_D's": 1.7}, "400 °C": {"prefactor_THz": 44.0, "log10_of_the_rate_per_second": {"r²SCAN": 8.2, "HSE06": 8.3, "DD-PBE0": 8.3, "HISS": 8.0, "HSE06, relaxed": 8.3}, "range_in_decades": 0.3, "H's_rate_over_D's": 1.7}}, "notes": ["Its rates, and H's over D's (in r²SCAN), count the other saddle given too, while the barrier and the prefactor beside them are those of r²SCAN's highest alone. A height over it is from single points at both saddles, as the search left them, with spin tested only at a narrow gap. Relaxed HSE06 takes HSE06's."]}, {"hop": "the proton moves to another O", "saddles_on_the_way": 2, "at_the_highest": "H turns on its O", "H_moves_Å": [3.11], "film's_change": {"furthest_move": "In by 0.38 Å"}, "saddle": {"its_unstable_mode_moves_most": "H", "hydrogen": [{"nearest_O_Å": 0.959, "next_O_Å": 2.11, "between_those_O_Å": 2.83, "nearest_O's_metals": "In at 2.14 Å (6 O), In at 2.14 Å (6 O)", "Bader_charge_e": 0.56}], "atoms_within_3.5_Å_of_the_moving_H_xyz": "H 0.00 0.00 0.00; O -0.17 0.53 -0.78; O -1.28 -0.69 1.53; In -1.90 -1.52 -0.24; O 0.67 1.86 1.57; In 0.54 -0.12 2.50; In 0.09 2.63 -0.53; O -0.54 -1.94 -1.98; In -0.35 0.13 -2.88; O 2.43 -0.01 1.63; Ga 2.53 1.83 0.99; O -3.19 0.07 -0.98; O 1.81 -0.56 -2.75; O 0.75 2.05 -2.65; O 2.15 -2.75 0.06", "imaginary_wavenumber_cm⁻¹": 520}, "end": {"hydrogen_is": "a hydroxyl", "hydrogen": [{"nearest_O_Å": 0.968, "next_O_Å": 2.45, "between_those_O_Å": 3.0, "nearest_O's_metals": "In at 2.22 Å (6 O), In at 2.27 Å (6 O), In at 2.39 Å (6 O)", "Bader_charge_e": 0.54}]}, "end_over_the_start_eV": {"r²SCAN": 0.46, "HSE06": 0.5, "DD-PBE0": 0.51, "HISS": 0.55, "HSE06, relaxed": 0.5}, "barrier_eV": {"r²SCAN": 0.79, "HSE06": 0.84, "DD-PBE0": 0.85, "HISS": 0.89, "HSE06, relaxed": 0.84}, "barrier's_range_across_methods": {"eV": 0.09, "percent_of_their_mean": 11}, "zero-point_change_eV": -0.05, "rates": {"100 °C": {"prefactor_THz": 40.0, "log10_of_the_rate_per_second": {"r²SCAN": 2.9, "HSE06": 2.2, "DD-PBE0": 2.2, "HISS": 1.6, "HSE06, relaxed": 2.3}, "range_in_decades": 1.3, "H's_rate_over_D's": 1.5}, "250 °C": {"prefactor_THz": 33.0, "log10_of_the_rate_per_second": {"r²SCAN": 5.9, "HSE06": 5.4, "DD-PBE0": 5.4, "HISS": 5.0, "HSE06, relaxed": 5.4}, "range_in_decades": 0.9, "H's_rate_over_D's": 1.4}, "400 °C": {"prefactor_THz": 31.0, "log10_of_the_rate_per_second": {"r²SCAN": 7.6, "HSE06": 7.2, "DD-PBE0": 7.2, "HISS": 6.9, "HSE06, relaxed": 7.2}, "range_in_decades": 0.7, "H's_rate_over_D's": 1.3}}}, {"hop": "the proton moves to another O", "saddles_on_the_way": 2, "H_moves_Å": [2.98], "film's_change": {"furthest_move": "In by 0.42 Å", "bonds_broken": "2 Zn–O"}, "saddle": {"its_unstable_mode_moves_most": "H", "hydrogen": [{"nearest_O_Å": 1.218, "next_O_Å": 1.25, "between_those_O_Å": 2.37, "nearest_O's_metals": "Ga at 1.98 Å (5 O), In at 2.19 Å (5 O), In at 2.24 Å (5 O)", "Bader_charge_e": 0.59}], "atoms_within_3.5_Å_of_the_moving_H_xyz": "H 0.00 0.00 0.00; O -0.53 0.47 0.99; O 0.38 0.19 -1.18; Ga -0.91 1.58 -0.61; In 2.10 -1.36 -0.61; O 2.19 -0.79 1.38; In 1.08 0.63 2.45; In -2.59 -0.41 1.14; O -1.55 -2.16 1.31; O -2.79 1.12 -0.27; O -1.76 -0.72 -2.45; O 0.63 -2.78 -1.32; Ga -0.29 0.27 -3.15; Zn -0.82 -3.10 -0.10; O -0.88 3.26 0.13; O -0.95 2.22 -2.41", "imaginary_wavenumber_cm⁻¹": 1207}, "end": {"hydrogen_is": "a hydroxyl", "hydrogen": [{"nearest_O_Å": 0.985, "next_O_Å": 1.75, "between_those_O_Å": 2.57, "nearest_O's_metals": "Ga at 1.99 Å (5 O), In at 2.22 Å (5 O), In at 2.45 Å (5 O)", "Bader_charge_e": 0.59}]}, "end_over_the_start_eV": {"r²SCAN": 0.85, "HSE06": 0.82, "DD-PBE0": 0.81, "HISS": 0.76, "HSE06, relaxed": 0.81}, "barrier_eV": {"r²SCAN": 1.41, "HSE06": 1.41, "DD-PBE0": 1.42, "HISS": 1.45, "HSE06, relaxed": 1.41}, "barrier's_range_across_methods": {"eV": 0.04, "percent_of_their_mean": 3}, "zero-point_change_eV": -0.11, "rates": {"100 °C": {"prefactor_THz": 250.0, "log10_of_the_rate_per_second": {"r²SCAN": -4.6, "HSE06": -4.7, "DD-PBE0": -4.8, "HISS": -5.2, "HSE06, relaxed": -4.7}, "range_in_decades": 0.5, "H's_rate_over_D's": 6.7}, "250 °C": {"prefactor_THz": 55.0, "log10_of_the_rate_per_second": {"r²SCAN": 0.2, "HSE06": 0.1, "DD-PBE0": 0.0, "HISS": -0.2, "HSE06, relaxed": 0.1}, "range_in_decades": 0.4, "H's_rate_over_D's": 3.4}, "400 °C": {"prefactor_THz": 27.0, "log10_of_the_rate_per_second": {"r²SCAN": 2.9, "HSE06": 2.9, "DD-PBE0": 2.8, "HISS": 2.6, "HSE06, relaxed": 2.9}, "range_in_decades": 0.3, "H's_rate_over_D's": 2.5}}}]}, {"charge": "−1", "start": {"hydrogen_is": "H on metal", "hydrogen": [{"nearest_O_Å": 2.564, "its_metals": "In at 1.80 Å (5 O), In at 2.18 Å (5 O)", "Bader_charge_e": -0.4}]}, "search": "22 relaxations at neighbouring places, 11 NEBs and 20 saddles", "ionising": "It can give electrons to the conduction band, as it becomes a hydroxyl. In r²SCAN the lowest such way found has its top 0.71 eV over the start. That is only an upper bound, and has no rate, since the band lies well over its true edge at this k-point.", "hops": "None with a converged saddle and its electrons trapped all the way was found within about 2.5 eV, which doesn't show that there is none."}], "note_on_the_runs": "A run of rough relaxations has up to four, with the time of all and the steps of the longest.", "run_times": ["rough r²SCAN relaxations of a search, in our DFT code, 11 runs (169 atoms): 100 to 541 s each on 8 vCPUs (AMD EPYC).", "rough r²SCAN bands, with their saddles and descents, in our DFT code, 32 runs (169 atoms): 331 to 2,204 s each on 8 vCPUs (AMD EPYC).", "r²SCAN saddle search and single point, in our DFT code, 4 runs (169 atoms): 303 to 465 s each on 8 vCPUs (AMD EPYC).", "single points in HSE06, DD-PBE0, HISS, with the search for lower states, in our DFT code, 6 runs (169 atoms): 38 to 48 s each on one H200.", "HSE06 saddle search and single point, in our DFT code, 3 runs (169 atoms): 28 to 35 s each on one H200.", "r²SCAN relaxation and single point, in our DFT code, 3 runs (169 atoms): 204 to 422 s each on 8 vCPUs (AMD EPYC).", "HSE06 relaxation and single point, in our DFT code, 3 runs (169 atoms): 21 to 29 s each on one H200.", "the whole cell's rough r²SCAN force constants, by finite differences, in our DFT code, 4 runs (169 atoms): 171 to 226 s each on one H200.", "the whole cell's rough r²SCAN force constants, by finite differences, in our DFT code (169 atoms): 204 s on one H100.", "single points in r²SCAN, HSE06, DD-PBE0, HISS, with the search for lower states, in our DFT code, 2 runs (169 atoms): 41 to 51 s each on one H100."]}